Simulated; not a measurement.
{"material": "amorphous SiO₂/largely crystalline HfO₂ with an oxide layer of 75% Mo and 25% Te", "family": "dipole layers between amorphous silica and largely crystalline hafnia", "design": {"dopant": "Te", "codopant": "Mo", "share": 75}, "added_cations_1e14_per_cm2": {"Mo": 5.44, "Te": 1.81}, "method": "Learned potentials made this structure. NEP89 quenched the two films, and PET-MAD relaxed them, and then, with every mass set to 25 u, melted the middle of the stack at 5000 K, held it at 3200 K for 4.5 ps, cooled it to 1400 K in 9 ps and then to 100 K, and relaxed it. r²SCAN at 500 eV (PAW, Γ point, dipole correction) then relaxed it for up to 12 steps, towards 0.12 eV/Å. Atoms tagged 0 stayed where the potentials put them, and those tagged 2 moved as one body. The undoped stacks' and crystalline oxides' values were calculated beforehand in the DFT code, with the same PAW files. A threshold shift is the vacuum step of a blank, which is the same stack with a layer of HfO₂, less this stack's.", "check_against_measurements": "This method missed its check: for six elements, differences between mean shifts were 0.32 V off, where 0.25 was allowed and predicting no change gives 0.44. That supports a large change's direction, and not its size. The other quantities are unchecked. No measured shift was compared for Mo. No measured shift was compared for Te.", "limits": "There is no silicon channel, gate metal or fixed charge, and the layer was put at the interface by hand. The potentials have no explicit long-range electrostatics. PET-MAD's energies favour large dipoles more than r²SCAN's do, so it probably exaggerates differences between layers. The slab's free faces can set its gap. The melt's height is fixed by an assumed volume for each oxide, which the added thickness mostly repeats.", "note": "This is one small glass. Its step scatters from glass to glass by 0.6 to 1.2 V, depending on the layer, so only the mean of many is a prediction. A state's shares are as the DFT code divides it among the atoms, and another division would give other shares.", "zero_of_the_shifts": "The blank only adds HfO₂ to HfO₂, which should shift nothing, yet its vacuum step lies 0.26 ± 0.05 V from that of the stack with no layer, for an unknown cause. So the zero of these shifts is unsure by about that much, and those from the blank were mostly more negative than the measured ones.", "threshold_shift_of_all_cells_V": {"mean": -0.479, "standard_error": 0.072, "cells": 123, "mean_from_the_stack_with_no_layer": -0.195}, "r2SCAN": {"vacuum_step_hafnia_less_silica_eV": -2.772, "slab_gap_eV": 1.313, "highest_filled_state_shares": {"O": 0.94, "Si": 0.04, "Hf": 0.0, "Mo": 0.0, "Te": 0.01}, "lowest_empty_state_shares": {"O": 0.37, "Si": 0.0, "Hf": 0.01, "Mo": 0.61, "Te": 0.0}, "threshold_shift_V": 1.228, "largest_force_left_eV_per_angstrom": 0.083, "dopants": {"Mo": {"effective_coordination_number": 3.79, "oxygen_bond_angstrom": 1.778, "share_of_its_oxygens_on_Si": 0.22, "share_of_its_oxygens_on_Hf": 0.26}, "Te": {"effective_coordination_number": 3.48, "oxygen_bond_angstrom": 1.932, "share_of_its_oxygens_on_Si": 0.71, "share_of_its_oxygens_on_Hf": 0.14}}, "Si_O_Si_bridges": 43, "oxygens_on_one_Si": 11, "O_O_bonds": 0}, "structure_from_the_learned_potentials": {"cell_angstrom": [10.5, 10.5, 31.0], "elements": "O Si Si Si O O O Si O O O O O O O Si O O Si Si O O Si O O Si O O Si O Si O Si O Si O O O Si O O O O O Si Si O O O Si O O O O Si O O Si O O O O O Si O Si O Si Si Si O O O O O Hf O Hf O O Hf Hf Hf Hf Hf O O O Hf O O O O Hf O Hf O O O O O O O O O O O O O Hf O Hf Hf O Hf Hf O O O O Hf Hf O O O Hf O O Hf O Hf Hf Hf O O O Hf O O O O Hf O O O O O O O O O O O Mo O O Te O Mo O O Mo O Mo O O O Mo O O O Te O Mo", "tags": "111010100110101011000100100011101000011111101111011010101000010100111010111121111111212121222221221212221222122122211111211122211122221122122121111111111111111111111111111111", "positions_angstrom": [[1.434, 3.785, 14.411], [7.676, 9.224, 10.452], [4.248, 6.75, 13.418], [6.634, 8.382, 7.669], [4.033, 0.518, 10.98], [3.826, 2.789, 8.984], [7.668, 0.324, 10.681], [9.465, 2.589, 8.437], [0.504, 2.255, 7.973], [8.739, 7.035, 13.67], [1.245, 7.043, 10.525], [0.215, 10.23, 7.93], [9.285, 6.28, 11.075], [9.564, 5.928, 6.249], [3.662, 2.436, 13.106], [0.152, 10.073, 6.295], [0.798, 2.73, 12.023], [5.087, 3.697, 11.289], [8.408, 1.641, 6.0], [4.251, 2.934, 7.444], [5.741, 6.997, 7.671], [5.045, 9.957, 13.386], [5.97, 5.375, 7.592], [7.142, 5.053, 6.528], [7.605, 4.914, 12.703], [5.689, 0.572, 6.262], [8.088, 7.968, 7.126], [10.138, 7.206, 8.56], [0.068, 1.65, 11.085], [3.398, 7.131, 12.06], [4.677, 4.173, 9.81], [8.391, 1.663, 7.635], [2.54, 6.178, 11.071], [6.766, 9.087, 9.111], [2.854, 0.858, 6.308], [1.548, 0.157, 5.636], [4.211, 0.313, 5.592], [1.166, 0.884, 10.16], [10.139, 7.335, 10.161], [5.98, 3.194, 13.797], [3.579, 5.424, 9.977], [7.473, 10.441, 13.291], [2.005, 4.957, 11.992], [4.683, 4.481, 7.145], [6.894, 5.237, 17.452], [6.45, 9.013, 13.258], [6.964, 8.543, 11.732], [9.526, 2.381, 10.042], [3.076, 2.492, 6.383], [7.527, 3.453, 13.413], [10.132, 4.898, 13.086], [6.43, 4.784, 9.028], [9.249, 8.701, 10.369], [9.149, 4.119, 8.04], [8.921, 5.832, 12.585], [2.651, 0.53, 7.918], [3.442, 7.142, 14.8], [9.586, 7.378, 7.026], [9.504, 0.503, 5.601], [8.792, 3.213, 5.601], [6.974, 1.133, 5.411], [5.633, 7.505, 13.419], [6.045, 9.573, 6.756], [4.72, 3.652, 12.892], [5.433, 1.809, 7.299], [8.686, 4.574, 6.546], [9.793, 0.661, 12.088], [8.165, 0.807, 12.146], [0.977, 4.082, 12.843], [1.196, 0.878, 8.552], [7.902, 2.387, 12.28], [10.424, 8.464, 6.129], [10.299, 5.497, 19.914], [6.702, 7.676, 20.032], [1.549, 2.719, 21.778], [8.618, 6.721, 20.083], [10.178, 1.282, 23.774], [3.229, 4.127, 21.391], [3.144, 7.987, 20.055], [8.456, 7.941, 21.911], [4.904, 1.38, 20.353], [10.255, 4.1, 21.399], [10.128, 9.335, 21.454], [6.633, 9.167, 21.473], [6.678, 5.061, 25.162], [1.563, 5.258, 21.621], [4.93, 9.013, 25.527], [4.848, 2.692, 21.95], [4.93, 7.645, 24.056], [5.124, 5.179, 21.226], [3.174, 3.811, 23.576], [6.678, 6.529, 23.768], [10.182, 3.81, 23.579], [10.178, 5.06, 25.165], [3.176, 1.281, 23.771], [8.567, 1.498, 20.043], [4.925, 3.764, 25.527], [1.431, 9.01, 25.528], [8.27, 5.179, 21.363], [10.177, 6.529, 23.772], [4.99, 10.477, 21.82], [1.43, 3.763, 25.539], [1.427, 0.952, 25.589], [8.428, 0.956, 25.588], [1.394, 10.466, 21.722], [8.424, 6.208, 25.586], [6.685, 3.808, 23.579], [4.929, 0.954, 25.581], [1.856, 3.508, 17.441], [4.929, 2.395, 24.055], [6.686, 9.058, 23.573], [1.368, 1.321, 20.169], [1.427, 7.644, 24.053], [1.427, 6.206, 25.586], [8.429, 7.647, 24.054], [1.415, 6.76, 20.115], [8.097, 1.281, 18.139], [2.457, 9.155, 16.38], [8.505, 2.7, 21.906], [1.37, 7.944, 21.886], [10.178, 10.307, 25.159], [3.159, 9.366, 21.516], [8.212, 10.447, 21.381], [10.199, 8.018, 19.91], [3.18, 6.53, 23.772], [6.68, 10.31, 25.158], [10.18, 9.059, 23.572], [4.549, 2.996, 17.21], [6.716, 3.909, 21.527], [4.893, 7.891, 21.866], [1.427, 2.397, 24.063], [8.43, 2.399, 24.06], [3.177, 10.306, 25.158], [8.433, 3.764, 25.537], [9.864, 2.279, 16.592], [3.295, 5.471, 16.73], [3.177, 5.059, 25.163], [6.682, 1.281, 23.768], [6.117, 10.28, 19.6], [4.93, 6.206, 25.589], [8.432, 9.013, 25.529], [4.805, 6.822, 19.94], [3.177, 9.058, 23.571], [7.277, 3.676, 17.215], [7.088, 8.739, 14.868], [5.446, 10.427, 16.851], [1.676, 7.041, 17.982], [1.482, 0.832, 18.15], [3.209, 0.335, 20.038], [6.915, 6.09, 16.034], [10.225, 2.736, 19.926], [2.251, 10.385, 12.955], [8.413, 3.276, 14.756], [1.257, 0.077, 16.56], [1.536, 1.406, 15.465], [7.969, 5.898, 18.423], [7.902, 2.086, 16.373], [7.593, 8.69, 17.46], [3.664, 4.226, 17.945], [10.292, 4.875, 16.306], [0.867, 7.069, 15.424], [2.285, 7.273, 16.286], [4.334, 5.118, 13.427], [6.042, 9.305, 17.966], [10.191, 9.938, 16.355], [5.451, 5.247, 18.325], [3.466, 2.931, 19.706], [0.674, 3.47, 16.075], [6.642, 2.519, 20.076], [3.147, 5.44, 19.614], [10.189, 0.227, 19.958], [8.253, 7.466, 15.516], [4.877, 7.938, 18.085], [3.769, 0.568, 12.64]]}, "structure_after_r2SCAN": {"cell_angstrom": [10.5, 10.5, 31.0], "elements": "O Si Si Si O O O Si O O O O O O O Si O O Si Si O O Si O O Si O O Si O Si O Si O Si O O O Si O O O O O Si Si O O O Si O O O O Si O O Si O O O O O Si O Si O Si Si Si O O O O O Hf O Hf O O Hf Hf Hf Hf Hf O O O Hf O O O O Hf O Hf O O O O O O O O O O O O O Hf O Hf Hf O Hf Hf O O O O Hf Hf O O O Hf O O Hf O Hf Hf Hf O O O Hf O O O O Hf O O O O O O O O O O O Mo O O Te O Mo O O Mo O Mo O O O Mo O O O Te O Mo", "tags": "111010100110101011000100100011101000011111101111011010101000010100111010111121111111212121222221221212221222122122211111211122211122221122122121111111111111111111111111111111", "positions_angstrom": [[1.552, 3.988, 14.308], [7.731, 9.221, 10.406], [4.331, 6.699, 13.258], [6.634, 8.382, 7.669], [3.953, 0.319, 10.926], [3.826, 2.789, 8.984], [7.709, 0.314, 10.661], [9.465, 2.589, 8.437], [0.504, 2.255, 7.973], [8.788, 7.039, 13.522], [1.31, 7.104, 10.463], [0.215, 10.23, 7.93], [9.339, 6.297, 10.972], [9.564, 5.928, 6.249], [3.765, 2.339, 13.025], [0.152, 10.073, 6.295], [0.852, 2.705, 12.05], [5.13, 3.697, 11.237], [8.408, 1.641, 6.0], [4.251, 2.934, 7.444], [5.741, 6.997, 7.671], [5.116, 9.885, 13.324], [5.97, 5.375, 7.592], [7.142, 5.053, 6.528], [7.654, 4.904, 12.537], [5.689, 0.572, 6.262], [8.088, 7.968, 7.126], [10.138, 7.206, 8.56], [0.1, 1.658, 11.081], [3.472, 7.116, 11.936], [4.732, 4.178, 9.755], [8.391, 1.663, 7.635], [2.599, 6.194, 10.932], [6.766, 9.087, 9.111], [2.854, 0.858, 6.308], [1.548, 0.157, 5.636], [4.211, 0.313, 5.592], [1.187, 0.883, 10.162], [10.203, 7.387, 10.129], [6.027, 3.261, 13.764], [3.648, 5.444, 9.868], [7.553, 10.366, 13.267], [2.031, 4.949, 11.8], [4.683, 4.481, 7.145], [6.995, 5.163, 17.212], [6.519, 8.947, 13.192], [7.044, 8.508, 11.676], [9.553, 2.399, 10.053], [3.076, 2.492, 6.383], [7.557, 3.483, 13.304], [10.179, 4.914, 12.975], [6.43, 4.784, 9.028], [9.319, 8.75, 10.352], [9.149, 4.119, 8.04], [8.965, 5.826, 12.452], [2.651, 0.53, 7.918], [3.543, 7.209, 14.615], [9.586, 7.378, 7.026], [9.504, 0.503, 5.601], [8.792, 3.213, 5.601], [6.974, 1.133, 5.411], [5.733, 7.406, 13.292], [6.045, 9.573, 6.756], [4.753, 3.613, 12.824], [5.433, 1.809, 7.299], [8.686, 4.574, 6.546], [9.836, 0.664, 12.094], [8.211, 0.765, 12.128], [1.041, 4.128, 12.731], [1.196, 0.878, 8.552], [7.886, 2.331, 12.258], [10.424, 8.464, 6.129], [10.449, 5.582, 19.606], [6.849, 7.729, 19.734], [1.707, 2.804, 21.48], [8.762, 6.791, 19.762], [10.344, 1.387, 23.451], [3.379, 4.207, 21.078], [3.31, 8.056, 19.737], [8.618, 8.022, 21.591], [5.06, 1.458, 20.043], [10.408, 4.188, 21.08], [10.29, 9.415, 21.128], [6.784, 9.24, 21.156], [6.844, 5.166, 24.839], [1.715, 5.341, 21.31], [5.095, 9.118, 25.204], [5.008, 2.781, 21.636], [5.095, 7.75, 23.733], [5.282, 5.254, 20.896], [3.339, 3.916, 23.253], [6.844, 6.634, 23.445], [10.347, 3.915, 23.256], [10.343, 5.164, 24.842], [3.342, 1.386, 23.448], [8.739, 1.576, 19.752], [5.091, 3.869, 25.204], [1.596, 9.115, 25.205], [8.429, 5.269, 21.067], [10.343, 6.634, 23.449], [5.152, 10.571, 21.52], [1.596, 3.868, 25.216], [1.593, 1.057, 25.266], [8.594, 1.061, 25.265], [1.566, 10.55, 21.406], [8.59, 6.313, 25.263], [6.851, 3.913, 23.256], [5.095, 1.059, 25.258], [1.883, 3.615, 17.33], [5.094, 2.5, 23.732], [6.851, 9.163, 23.25], [1.545, 1.408, 19.858], [1.593, 7.749, 23.731], [1.592, 6.311, 25.263], [8.594, 7.752, 23.731], [1.56, 6.845, 19.798], [8.216, 1.258, 17.885], [2.538, 9.283, 16.042], [8.666, 2.791, 21.596], [1.531, 8.037, 21.567], [10.344, 10.412, 24.836], [3.324, 9.446, 21.188], [8.36, 10.521, 21.06], [10.346, 8.099, 19.593], [3.345, 6.635, 23.449], [6.846, 10.415, 24.835], [10.346, 9.164, 23.249], [4.562, 3.064, 16.859], [6.872, 3.997, 21.206], [5.051, 7.98, 21.549], [1.593, 2.502, 23.74], [8.596, 2.504, 23.738], [3.343, 10.411, 24.835], [8.599, 3.869, 25.215], [9.949, 2.366, 16.407], [3.315, 5.508, 16.428], [3.343, 5.164, 24.84], [6.847, 1.386, 23.446], [6.224, 10.306, 19.301], [5.095, 6.312, 25.266], [8.597, 9.118, 25.206], [4.955, 6.891, 19.602], [3.343, 9.163, 23.248], [7.286, 3.583, 17.012], [7.122, 8.624, 14.807], [5.763, 10.458, 16.521], [1.779, 7.155, 17.7], [1.601, 0.859, 17.852], [3.373, 0.404, 19.722], [7.061, 6.011, 15.808], [10.385, 2.825, 19.617], [2.294, 10.3, 13.031], [8.495, 3.374, 14.621], [1.342, 0.215, 16.221], [1.625, 1.613, 15.22], [8.057, 5.8, 18.215], [8.025, 2.068, 16.121], [7.861, 8.685, 17.333], [3.739, 4.31, 17.638], [10.33, 4.987, 16.17], [0.919, 7.189, 15.139], [2.338, 7.416, 15.992], [4.296, 5.072, 13.347], [6.273, 9.336, 17.676], [10.274, 10.092, 16.006], [5.527, 5.266, 18.028], [3.594, 2.986, 19.414], [0.738, 3.596, 15.922], [6.802, 2.58, 19.786], [3.28, 5.507, 19.307], [10.358, 0.321, 19.671], [8.376, 7.402, 15.359], [5.068, 7.996, 17.753], [3.797, 0.458, 12.591]]}, "run_times": ["melt and quench of 2 cells with the learned potential PET-MAD, 64 runs (174 atoms): 2,649 to 7,517 s each on 4 vCPUs (AMD EPYC, Intel Xeon).", "r²SCAN relaxation, 128 runs (174 atoms): 119 to 996 s each on 16 vCPUs (AMD EPYC, Intel Xeon).", "HSE06 single point, 4 runs (174 atoms): 611 to 1,104 s each on 16 vCPUs (AMD EPYC, Intel Xeon)."]}